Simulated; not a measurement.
{"formula": "CdZnSe2", "space_group": "I-42d", "property": "vacancy", "of": {"defect": "Zn vacancy", "charge": 0}, "method": {"name": "r²SCAN+rVV10 supercell, relaxed in a fixed cell", "program": "dft", "known_error": "In 25 pure metals the vacancy's energy was 0.3 eV from the measured one on average and up to 1.1 eV off, and five vacancies other than O's in compounds with a gap were 0.2 to 1.1 eV too low; no alloy or metallic compound was checked, and of magnetic compounds only two oxides, whose O vacancies were 0.3 and 0.9 eV too high."}, "notes": ["It is in a supercell of 64 atoms that repeats every 11.8 Å.", "In the compound the chemical potential of Zn is at most its element's, and wherever it is lower, the vacancy costs less by as much.", "A hybrid might put the form with bonded anions lowest, since a functional without exact exchange favours holes that are spread out. HSE with 34.5% exact exchange and spin–orbit coupling puts the Te–Te pair of CdTe's Cd vacancy 0.52 eV under the tetrahedral form (Kavanagh et al., arXiv:2103.00984).", "This functional tends to spread holes that may really be localised, with a distortion and a deep level, and no starting structure was made to localise a single one.", "Only the neutral defect was calculated, though in a crystal with a gap a charged one may cost less.", "The remaining notes are on the crystal's structure and ground state.", "The gap in r²SCAN+rVV10 is typically 20 to 30% too narrow, by our tests."], "structure": {"cell": {"a": 5.895, "c": 11.604}, "sites": [["Cd", "4a", 0, 0, 0], ["Zn", "4b", 0, 0, 0.5], ["Se", "8d", 0.278, 0.25, 0.125]], "relaxed_in": "r²SCAN+rVV10", "starting_structure": "a calculated one from the Alexandria database"}, "values": {"formation_energy_with_its_atom_put_in_its_element_eV": 3.76, "the_same_with_no_atom_moved_eV": 4.04, "element_as": "hcp Zn (space group P6_3/mmc)", "change_of_net_moment_muB": 0.0}, "ground_state": {"method": "r²SCAN+rVV10", "program": "dft", "energy_above_hull_meV_per_atom": 4, "magnetic_order": "none"}, "notes_on_the_results": {"notes": ["Relaxing moves the nearest atoms: 4 Se by 0.16 Å inwards.", "The crystal's gap in r²SCAN+rVV10 is 1.36 eV, and the vacancy leaves 2.0 holes in the valence band or near it.", "A learned potential (PET-OMat) gave DFT its first guess, and found no other low minimum by pushing the atoms around this vacancy. Two further starting structures for DFT had a new bond between two of the vacancy's anions. Those gave no clearly lower form. Also relaxed: the same site from a starting structure with bonded anions, 0.21 eV higher (its largest move is Se's 0.76 Å and its shortest new contact is Se–Se at 2.43 Å)."]}, "run_times": {"this_property": ["The learned potential PET-OMat, relaxations of a supercell with a vacancy (63 atoms, 1 defect position): 25 s on 16 vCPUs (Intel Xeon).", "r²SCAN+rVV10 relaxation in a fixed cell, 4 runs (9 k-points): from 44 s (64 atoms, 4 steps) to 3.6 min (63 atoms, 10 steps) on 16 vCPUs (AMD EPYC), summing to 7.3 min.", "r²SCAN+rVV10 single point, 8 runs (63 atoms): from 43 s (9 k-points) to 2.1 min (9 k-points, spin-polarised) on 16 vCPUs (AMD EPYC), summing to 11 min.", "r²SCAN+rVV10 single point, 2 runs (8 atoms): 13 s (72 k-points) and 18 s (128 k-points) on 4 vCPUs (AMD EPYC).", "Together these used 5.1 vCPU-hours.", "Its runs, timed or not, include those on the perfect crystal, but not any shared ones behind its element's energy."]}}